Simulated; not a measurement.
{"material": "amorphous SiO₂/largely crystalline HfO₂ with an oxide layer of 50% Mg and 50% Sm", "family": "dipole layers between amorphous silica and largely crystalline hafnia", "design": {"dopant": "Mg", "codopant": "Sm", "share": 50}, "added_cations_1e14_per_cm2": {"Mg": 3.63, "Sm": 3.63}, "method": "Learned potentials made this structure. NEP89 quenched the two films, and PET-MAD relaxed them, and then, with every mass set to 25 u, melted the middle of the stack at 5000 K, held it at 3200 K for 4.5 ps, cooled it to 1400 K in 9 ps and then to 100 K, and relaxed it. r²SCAN in our DFT code at 500 eV (PAW, Γ point, dipole correction) then relaxed it for up to 12 steps, towards 0.12 eV/Å. Atoms tagged 0 stayed where the potentials put them, and those tagged 2 moved as one body. The undoped stacks' and crystalline oxides' values were calculated beforehand in our DFT code, with the same PAW files. A threshold shift is the vacuum step of a blank, which is the same stack with a layer of HfO₂, less this stack's. The learned potential is poor for open 4f shells, so it melted Y in place of Sm, and only the DFT relaxation tells the two apart. There Sm is trivalent, with its 4f electrons held in the core, so their levels are left out of the gap.", "check_against_measurements": "This method missed its check: for six elements, differences between mean shifts were 0.32 V off, where 0.25 was allowed and predicting no change gives 0.44. That supports a large change's direction, and not its size. The other quantities are unchecked. No measured shift was compared for Sm.", "limits": "There is no silicon channel, gate metal or fixed charge, and the layer was put at the interface by hand. The potentials have no explicit long-range electrostatics. PET-MAD's energies favour large dipoles more than r²SCAN's do, so it probably exaggerates differences between layers. The slab's free faces can set its gap. The melt's height is fixed by an assumed volume for each oxide, which the added thickness mostly repeats.", "note": "This is one small glass. Its step scatters from glass to glass by 0.6 to 1.2 V, depending on the layer, so only the mean of many is a prediction. A state's shares are as our DFT code divides it among the atoms, and another division would give other shares.", "caution": "Some of these results are doubtful; see the notes after them.", "zero_of_the_shifts": "The blank only adds HfO₂ to HfO₂, which should shift nothing, yet its vacuum step lies 0.26 ± 0.05 V from that of the stack with no layer, for an unknown cause. So the zero of these shifts is unsure by about that much, and those from the blank were mostly more negative than the measured ones.", "threshold_shift_of_all_cells_V": {"mean": -0.436, "standard_error": 0.072, "cells": 128, "mean_from_the_stack_with_no_layer": -0.172}, "r2SCAN": {"vacuum_step_hafnia_less_silica_eV": -1.314, "slab_gap_eV": 3.733, "highest_filled_state_shares": {"O": 0.95, "Si": 0.03, "Hf": 0.0, "Sm": 0.0, "Mg": 0.02}, "lowest_empty_state_shares": {"O": 0.39, "Si": 0.0, "Hf": 0.61, "Sm": 0.0, "Mg": 0.0}, "threshold_shift_V": -0.025, "largest_force_left_eV_per_angstrom": 0.11, "dopants": {"Mg": {"effective_coordination_number": 3.58, "oxygen_bond_angstrom": 1.97, "share_of_its_oxygens_on_Si": 0.71, "share_of_its_oxygens_on_Hf": 0.43}, "Sm": {"effective_coordination_number": 5.77, "oxygen_bond_angstrom": 2.355, "share_of_its_oxygens_on_Si": 0.65, "share_of_its_oxygens_on_Hf": 0.43}}, "Si_O_Si_bridges": 38, "oxygens_on_one_Si": 20, "O_O_bonds": 0}, "structure_from_the_learned_potentials": {"cell_angstrom": [10.5, 10.5, 29.0], "elements": "O Si O O O O Si O O O Si O O O Si O O Si O Si O Si O O O Si O Si Si O Si Si O O O O Si O O O O O Si O O O O O Si Si Si Si O O O O O O O O Si O O Si Si Si O O Si O Si O Hf O O O Hf Hf Hf O O O Hf Hf O O O Hf Hf O O Hf O O O O Hf O O Hf Hf Hf O O O O O O Hf O Hf O O O O O Hf O Hf Hf O Hf O Hf O O O O O O Hf O Hf O O O O O Hf Hf O O O O O Sm O Mg Mg O O Sm Sm O O O Sm O Mg Mg O O", "tags": "101011110110010110111010100010111101110000100001001010100100000101101100222222211122122112121111122112221122211121212121212121212211221212111211111111111111111111", "positions_angstrom": [[4.964, 1.965, 13.492], [9.276, 6.598, 9.055], [1.937, 10.049, 11.012], [2.996, 5.014, 5.338], [6.593, 2.363, 11.293], [8.857, 8.573, 11.955], [6.758, 6.636, 16.027], [8.521, 0.602, 11.217], [1.563, 6.036, 7.068], [8.651, 6.385, 10.522], [2.118, 9.463, 12.544], [9.256, 2.443, 7.622], [2.486, 1.594, 9.062], [8.532, 0.049, 13.759], [8.118, 1.306, 7.511], [5.19, 2.233, 16.073], [3.144, 4.664, 11.337], [5.619, 5.34, 8.609], [3.843, 1.326, 11.166], [3.023, 0.437, 10.16], [6.483, 7.839, 14.985], [3.418, 9.474, 7.592], [9.167, 6.261, 13.158], [8.483, 7.932, 8.536], [3.665, 9.266, 13.026], [4.455, 5.193, 6.04], [5.246, 6.572, 5.678], [1.819, 4.564, 6.405], [4.806, 1.137, 14.884], [4.248, 5.209, 7.698], [1.674, 0.452, 15.101], [0.054, 3.531, 10.511], [8.007, 5.607, 15.481], [8.968, 3.025, 10.36], [0.328, 7.123, 9.001], [4.203, 6.791, 12.133], [8.096, 9.96, 12.297], [0.295, 5.045, 11.002], [0.644, 3.569, 8.909], [4.739, 2.2, 7.755], [10.146, 8.079, 6.627], [4.772, 8.794, 7.016], [8.32, 7.027, 11.987], [6.522, 4.073, 8.089], [7.016, 1.912, 6.477], [3.622, 9.763, 9.194], [6.17, 6.789, 8.136], [6.504, 9.664, 12.325], [5.922, 2.996, 6.998], [5.887, 7.631, 6.763], [7.842, 1.839, 10.402], [8.675, 8.676, 7.111], [1.423, 9.628, 15.913], [8.685, 10.321, 7.159], [0.76, 2.559, 11.581], [0.257, 4.085, 6.302], [2.465, 3.141, 6.926], [8.876, 9.27, 16.466], [2.119, 8.528, 7.445], [7.323, 1.287, 8.926], [10.026, 3.853, 7.755], [3.101, 0.407, 6.859], [5.366, 3.873, 5.738], [4.624, 5.314, 11.604], [0.922, 7.451, 7.508], [6.112, 2.868, 12.753], [5.436, 4.345, 12.618], [9.201, 5.213, 8.156], [9.498, 5.678, 14.619], [5.408, 5.324, 10.176], [3.167, 1.871, 7.606], [7.318, 8.254, 6.273], [9.791, 2.314, 22.133], [8.436, 9.318, 23.593], [3.186, 5.814, 23.603], [8.436, 5.813, 23.595], [9.804, 5.813, 22.126], [7.135, 4.061, 23.232], [9.804, 9.315, 22.124], [2.583, 3.856, 16.832], [3.227, 1.031, 15.4], [2.459, 0.547, 17.981], [1.889, 7.563, 23.233], [7.141, 7.564, 23.224], [10.115, 5.77, 20.016], [8.378, 0.578, 21.643], [5.986, 2.316, 23.661], [9.131, 2.321, 18.023], [6.154, 0.415, 19.636], [3.128, 4.056, 21.652], [10.188, 2.373, 20.009], [1.881, 0.566, 23.24], [8.66, 2.338, 16.126], [10.47, 6.47, 15.598], [7.788, 0.93, 18.562], [10.002, 7.583, 18.191], [3.521, 9.318, 18.335], [0.734, 2.314, 23.662], [5.657, 4.061, 21.848], [3.599, 2.25, 17.51], [1.047, 4.057, 19.716], [4.552, 5.814, 22.13], [0.408, 4.061, 21.85], [5.996, 5.819, 23.653], [4.846, 7.732, 17.93], [5.646, 10.301, 14.966], [3.14, 7.566, 21.649], [5.656, 0.568, 21.848], [4.54, 2.315, 22.14], [2.147, 9.326, 19.814], [1.188, 0.669, 19.581], [4.892, 5.807, 19.931], [5.997, 9.312, 23.654], [4.911, 0.485, 18.136], [5.667, 7.566, 21.836], [7.315, 9.119, 19.448], [7.134, 0.567, 23.232], [5.672, 2.291, 20.179], [4.551, 9.316, 22.132], [8.963, 9.595, 18.38], [3.177, 2.317, 23.621], [1.084, 7.554, 19.516], [8.378, 4.055, 21.644], [6.151, 4.165, 19.643], [0.744, 5.817, 23.657], [2.097, 5.703, 19.405], [3.185, 9.317, 23.604], [2.261, 2.531, 19.362], [0.408, 0.568, 21.849], [3.127, 0.578, 21.654], [6.12, 7.498, 19.434], [4.837, 9.241, 20.027], [1.883, 4.061, 23.239], [8.428, 2.316, 23.612], [10.212, 9.382, 20.017], [0.418, 7.565, 21.84], [7.677, 3.9, 18.181], [8.391, 7.566, 21.639], [5.396, 8.276, 13.145], [8.899, 5.786, 18.379], [4.8, 3.792, 18.24], [0.744, 9.311, 23.656], [2.249, 7.721, 17.853], [7.416, 5.893, 19.73], [0.764, 1.8, 15.344], [3.671, 5.746, 17.752], [1.465, 0.147, 13.501], [7.465, 9.689, 15.222], [0.178, 8.25, 16.237], [10.355, 4.129, 17.93], [1.385, 8.028, 12.538], [6.835, 3.611, 15.916], [9.528, 2.07, 13.934], [10.328, 0.654, 18.092], [7.369, 7.022, 17.516], [5.56, 5.564, 16.206], [1.78, 6.486, 11.186], [10.084, 4.168, 14.541], [0.818, 3.718, 16.026], [2.686, 2.782, 11.498], [6.763, 6.97, 12.327], [7.365, 2.976, 13.79]]}, "structure_after_r2SCAN": {"cell_angstrom": [10.5, 10.5, 29.0], "elements": "O Si O O O O Si O O O Si O O O Si O O Si O Si O Si O O O Si O Si Si O Si Si O O O O Si O O O O O Si O O O O O Si Si Si Si O O O O O O O O Si O O Si Si Si O O Si O Si O Hf O O O Hf Hf Hf O O O Hf Hf O O O Hf Hf O O Hf O O O O Hf O O Hf Hf Hf O O O O O O Hf O Hf O O O O O Hf O Hf Hf O Hf O Hf O O O O O O Hf O Hf O O O O O Hf Hf O O O O O Sm O Mg Mg O O Sm Sm O O O Sm O Mg Mg O O", "tags": "101011110110010110111010100010111101110000100001001010100100000101101100222222211122122112121111122112221122211121212121212121212211221212111211111111111111111111", "positions_angstrom": [[5.016, 1.994, 13.297], [9.276, 6.598, 9.055], [1.803, 9.944, 10.878], [2.996, 5.014, 5.338], [6.494, 2.485, 11.08], [8.813, 8.634, 11.666], [6.864, 6.613, 15.804], [8.538, 0.78, 11.249], [1.563, 6.036, 7.068], [8.603, 6.329, 10.48], [2.019, 9.474, 12.448], [9.256, 2.443, 7.622], [2.486, 1.594, 9.062], [8.491, -0.069, 13.622], [8.118, 1.306, 7.511], [5.291, 2.002, 15.836], [3.171, 4.633, 11.454], [5.619, 5.34, 8.609], [3.676, 1.229, 11.242], [2.932, 0.397, 10.141], [6.571, 7.849, 14.823], [3.418, 9.474, 7.592], [9.193, 6.405, 13.054], [8.483, 7.932, 8.536], [3.578, 9.313, 12.883], [4.455, 5.193, 6.04], [5.246, 6.572, 5.678], [1.819, 4.564, 6.405], [4.819, 1.039, 14.591], [4.248, 5.209, 7.698], [1.683, 0.439, 14.925], [0.037, 3.571, 10.488], [8.143, 5.596, 15.321], [8.942, 3.123, 10.324], [0.328, 7.123, 9.001], [4.197, 6.829, 12.126], [8.042, 9.981, 12.129], [0.31, 5.06, 10.998], [0.644, 3.569, 8.909], [4.739, 2.2, 7.755], [10.146, 8.079, 6.627], [4.772, 8.794, 7.016], [8.291, 7.094, 11.884], [6.522, 4.073, 8.089], [7.016, 1.912, 6.477], [3.622, 9.763, 9.194], [6.17, 6.789, 8.136], [6.451, 9.739, 12.023], [5.922, 2.996, 6.998], [5.887, 7.631, 6.763], [7.821, 1.939, 10.344], [8.675, 8.676, 7.111], [1.476, 9.566, 15.657], [8.685, 10.321, 7.159], [0.704, 2.555, 11.557], [0.257, 4.085, 6.302], [2.465, 3.141, 6.926], [8.949, 9.16, 16.24], [2.119, 8.528, 7.445], [7.323, 1.287, 8.926], [10.026, 3.853, 7.755], [3.101, 0.407, 6.859], [5.366, 3.873, 5.738], [4.635, 5.344, 11.634], [0.922, 7.451, 7.508], [6.157, 2.923, 12.595], [5.534, 4.429, 12.627], [9.201, 5.213, 8.156], [9.592, 5.648, 14.415], [5.344, 5.341, 10.166], [3.167, 1.871, 7.606], [7.318, 8.254, 6.273], [9.94, 2.215, 21.852], [8.585, 9.218, 23.313], [3.334, 5.714, 23.323], [8.585, 5.714, 23.314], [9.953, 5.713, 21.846], [7.283, 3.962, 22.952], [9.952, 9.216, 21.844], [2.702, 3.742, 16.517], [3.254, 0.975, 15.1], [2.568, 0.459, 17.706], [2.038, 7.464, 22.952], [7.29, 7.465, 22.944], [10.218, 5.66, 19.743], [8.526, 0.478, 21.362], [6.135, 2.216, 23.38], [9.266, 2.212, 17.718], [6.267, 0.323, 19.356], [3.276, 3.957, 21.371], [10.336, 2.271, 19.738], [2.03, 0.466, 22.96], [8.731, 2.213, 15.873], [10.652, 6.34, 15.386], [7.906, 0.841, 18.308], [10.096, 7.486, 17.93], [3.631, 9.233, 18.085], [0.882, 2.215, 23.382], [5.805, 3.962, 21.568], [3.695, 2.161, 17.244], [1.148, 3.966, 19.428], [4.7, 5.715, 21.85], [0.557, 3.962, 21.569], [6.145, 5.72, 23.372], [4.968, 7.697, 17.652], [5.604, 10.148, 14.582], [3.289, 7.467, 21.368], [5.804, 0.469, 21.568], [4.688, 2.216, 21.859], [2.266, 9.24, 19.565], [1.306, 0.583, 19.312], [5.008, 5.706, 19.632], [6.146, 9.213, 23.374], [5.028, 0.363, 17.861], [5.815, 7.466, 21.556], [7.425, 9.032, 19.207], [7.283, 0.467, 22.951], [5.742, 2.196, 19.89], [4.7, 9.216, 21.852], [9.071, 9.503, 18.142], [3.326, 2.218, 23.34], [1.185, 7.472, 19.241], [8.527, 3.956, 21.364], [6.267, 4.068, 19.362], [0.893, 5.718, 23.376], [2.185, 5.623, 19.159], [3.334, 9.218, 23.324], [2.392, 2.456, 19.072], [0.556, 0.469, 21.569], [3.275, 0.478, 21.373], [6.234, 7.408, 19.163], [4.955, 9.149, 19.762], [2.032, 3.962, 22.959], [8.577, 2.216, 23.331], [10.338, 9.274, 19.749], [0.567, 7.465, 21.559], [7.824, 3.796, 17.965], [8.54, 7.467, 21.358], [5.386, 8.427, 13.033], [8.994, 5.689, 18.126], [4.988, 3.675, 17.891], [0.892, 9.212, 23.375], [2.333, 7.66, 17.586], [7.53, 5.799, 19.491], [0.824, 1.792, 15.218], [3.758, 5.678, 17.426], [1.341, 0.216, 13.318], [7.486, 9.656, 15.096], [0.248, 8.163, 15.96], [10.47, 4.039, 17.646], [1.286, 8.05, 12.598], [6.888, 3.525, 15.697], [9.69, 1.95, 13.536], [10.448, 0.538, 17.833], [7.444, 6.95, 17.315], [5.656, 5.553, 15.914], [1.819, 6.573, 11.141], [10.128, 4.133, 14.251], [0.898, 3.742, 15.754], [2.653, 2.774, 11.532], [6.744, 7.071, 12.252], [7.474, 2.913, 13.526]]}, "notes_on_the_results": {"known_limit": "Where our DFT code holds a lanthanide's 4f shell in the core, it uses pslibrary's PAW files with an added f projector. That projector was set by agreement with VASP, so a repeat in VASP isn't wholly independent. "}, "run_times": ["melt and quench of 2 cells with the learned potential PET-MAD, 64 runs (162 atoms): 2,073 to 5,385 s each on 4 vCPUs (AMD EPYC, Intel Xeon).", "r²SCAN relaxation in our DFT code, 128 runs (162 atoms): 126 to 837 s each on 16 vCPUs (AMD EPYC, Intel Xeon).", "HSE06 single point in our DFT code, 4 runs (162 atoms): 454 to 574 s each on 16 vCPUs (AMD EPYC)."]}